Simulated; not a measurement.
{"formula": "NaYTe4O10", "space_group": "P4_2/nbc", "property": "relaxed structure and ground state", "method": {"name": "LDA", "program": "dft", "in_general": "The crystal is relaxed with density functional theory in a plane-wave PAW code, using LDA, the local density approximation, with spin. DFT starts from a learned potential's guess (PET-MAD or PET-OMat) where that lies near the starting structure, and from the starting structure too where the guess goes far. A few collinear magnetic orders are tried wherever a moment survives, and the relaxation keeps the starting symmetry unless such an order lowers it. All this is at 0 K, for perfectly ordered crystals, without zero-point energy, spin–orbit coupling, a Hubbard U or long-range dispersion forces.", "caveats": ["Its PAW files were made for PBE, and in tests two programs' LDA formation energies typically differed by 0.01 eV per atom, and by 0.02 in oxides."]}, "values": {"volume_Å3_per_atom": 15.94, "density_g_per_cm3": 5.09, "formation_energy_eV_per_atom": -1.836, "band_gap_eV": 3.18, "least_direct_gap_eV": 3.18, "magnetic_order": "none"}, "structure": {"origin_choice": 2, "cell": {"a": 8.782, "c": 13.231}, "sites": [["Na", "4c", 0.25, 0.25, 0.25], ["Y", "4a", 0.25, 0.25, 0], ["Te", "16k", 0.0354, 0.5597, 0.1196], ["O", "8j", 0.5493, 0.5493, 0.25], ["O", "16k", 0.0262, 0.1277, 0.9497], ["O", "16k", 0.0911, 0.1745, 0.3716]], "relaxed_in": "LDA", "starting_structure": "a measured one from the Crystallography Open Database", "before_relaxation": {"space_group": "P4_2/nbc", "origin_choice": 2, "cell": {"a": 8.934, "c": 13.485}, "sites": [["Na", "4c", 0.25, 0.25, 0.25], ["Y", "4a", 0.25, 0.25, 0], ["Te", "16k", 0.0348, 0.5557, 0.1218], ["O", "8j", 0.5466, 0.5466, 0.25], ["O", "16k", 0.03, 0.1254, 0.9464], ["O", "16k", 0.0924, 0.1694, 0.3716]]}}, "measured": ["Measured at 298 K: a = 8.934 Å and c = 13.485 Å (Kim et al., Inorganic Chemistry, 2014; COD 4341953). The relaxed volume is 5.2% smaller. In the measured cell, the relaxed fractional coordinates put every atom within 0.06 Å of its measured place."], "notes_on_the_results": {"notes": ["Relaxed NaYTe₄O₁₀: space group P4_2/nbc, 64 atoms in the primitive cell, 15.94 Å³ per atom, 5.09 g/cm³", "Neighbours: Na has 6 O (4 at 2.23 and 2 at 2.49 Å). Y has 8 O (4 at 2.30 and 4 at 2.34 Å). Te has 4 O (3 at 1.87 to 1.98 and 1 at 2.39 Å) [TeO₃ trigonal pyramid]. O1 has 2 Te at 1.98 Å (135° apart) and 1 Na at 2.49 Å. O2 has 2 Te at 1.89 and 2.39 Å and 1 Y at 2.34 Å. O3 has 1 Te at 1.87 Å, 1 Na at 2.23 Å and 1 Y at 2.30 Å. The shortest Na–Y distance is 3.31 Å.", "Formation energy: −1.836 eV per atom, from bcc Na (space group Im-3m), hcp Y (space group P6_3/mmc), trigonal Te (space group P3_121) and O₂ molecules.", "Magnetism: no moments survive from a start with parallel spins.", "Band gap (LDA): 3.18 eV, direct, at Γ."]}, "run_times": {"this_calculation": ["The learned potential PET-MAD, first guess at the structure, which DFT may not use (64 atoms): 19 s on 4 vCPUs (AMD EPYC).", "LDA single point (64 atoms, 8 k-points, spin-polarised): 66 s on 4 vCPUs (AMD EPYC).", "LDA single point (64 atoms, 36 k-points): 18 s on 16 vCPUs (Intel Xeon).", "LDA relaxation (64 atoms, 8 k-points, 6 steps): 22 s on 16 vCPUs (Intel Xeon).", "LDA single point with band energies, 3 runs (64 atoms, 18 k-points): from 13 s (bands at 7 k-points) to 26 s (bands at 15 k-points) on 16 vCPUs, summing to 62 s.", "Together these used 33 vCPU-minutes."]}}